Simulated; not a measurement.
{"fragment": "SiClOH", "formula": "SiHOCl", "face": "Mo₃Si(110)", "about": "Part of a network of reactions for the thermal atomic layer deposition of Mo3Si on itself. The slab was cut from the crystal at rev-vdW-DF2's lattice (a = 4.891 Å), and is 6.7 Å thick, with its lowest 44% of atoms held and Si outermost. In rev-vdW-DF2 it had the lowest surface energy of 15 endings of 5 low-index faces that aren't polar, each in its smallest cell, at chemical potentials midway between those of the film's equilibria with its two neighbouring solids. In rev-vdW-DF2's tests of this slab with Cl, CO and an adatom, a finer k-mesh than the energies' moved an energy of adsorption by up to 0.008 eV (0.5%), a wider cell (where the site was the same) by 0.005 eV (0.3%), and more held layers by 0.05 eV (3.1%), where the percentages are of those energies' mean size.", "method": "Plane-wave PAW DFT. rev-vdW-DF2 made the structures and vibrations, from starts that learned potentials proposed, and r²SCAN+rVV10, optB88-vdW and RPBE are single points on those structures. optB88-vdW is close kin to rev-vdW-DF2, so their agreement shows little, and RPBE has no dispersion, so it binds large fragments too weakly. A star marks what is adsorbed. Each fragment is alone in its cell on a clean face, where a film that grows is crowded and rough. Energies are electronic, with no zero-point energy unless they say so. The slab is Mo48Si24, with its lowest 32 atoms held, in a cell of 1.35 nm² by 22.5 Å, with a dipole correction. Its k-mesh is 2×2 shifted for structures and 3×3 shifted for energies, which are extrapolated from a Gaussian smearing of 0.2 eV. Each energy had a search for lower electronic states. rev-vdW-DF2's also tested for a magnet, and the other methods have spin only where it found one. Free molecules and solids were relaxed in rev-vdW-DF2 too, in cells and meshes of their own, and each method has one cutoff for them and the slab. Atoms count as bonded within 1.22 times the sum of their covalent radii plus 0.1 Å, and hollows of different stacking aren't told apart. Wavenumbers are with the slab held still, so by the reduced mass the stretch of a bond to one of its atoms is too low, by up to about half where that atom is much the lighter.", "search": "The learned potential PET-MAD relaxed 112 starts, which were made by docking it at random sites. It then tried 64 changes to the lowest. Another learned potential relaxed 144 more starts. DFT relaxed 5 of the proposed structures.", "known_errors": ["Against 9 binding energies of H, O and small molecules on Ru, Rh and Ir, derived from measurements, the mean absolute error was 0.33 eV (29% of the mean size) in rev-vdW-DF2, 0.49 (43%) in r²SCAN+rVV10, 0.33 (29%) in optB88-vdW and 0.29 (25%) in RPBE. In rev-vdW-DF2, all of them were too strong. RPBE's error is mostly that of NH₃ and two alkanes, which it binds too weakly or not at all. In rev-vdW-DF2, 7 differences between them of over 0.2 eV (0.61 on average) were 25% off, and 100% had the right sign. So rev-vdW-DF2 missed our pass mark (0.2 eV and 25%, with differences under 50% off and 85% right in sign). Trends between faces are barely tested. No measured case had a halogen, a precursor or a large ligand, or was on Mo or a compound.", "A random 75 early fragments were searched again, about three times as hard and from another seed. In rev-vdW-DF2 that found a state over 0.1 eV lower (3% of a mean formation energy) in 6 of them, by at most 0.8 eV. The larger ones among them had had about 50 to 65 starts on PET-MAD, where later ones have 112."], "first_starts_that_became_something_else_on_PET-MAD": {"SiOH* + Cl*": 1, "OH* + Cl* + Si*": 1}, "formation_energy_eV": {"reaction": "H2O(g) + SiH4(g) + HCl(g) → SiClOH* + 3 H2(g)", "rev-vdW-DF2": -2.51, "r²SCAN+rVV10": -2.59, "optB88-vdW": -2.52, "RPBE": -1.66, "range": "0.93 eV, 40% of their mean size (0.08 eV without RPBE)", "signs": "agree"}, "in_rev-vdW-DF2": {"bonded": "O to 1 Mo; Si to 2 Mo and 1 Si", "bonds_to_the_slab_Å": {"O1–Mo(s)": [2.3], "Si3–Si(s)": [2.37], "Si3–Mo(s)": [2.46, 2.95]}, "own_bonds_Å": {"O1–H2": 0.98, "O1–Si3": 1.75, "Si3–Cl4": 2.08}, "bader_charge_e": -0.21, "bader_charges_e": {"O1": -1.36, "H2": 0.57, "Si3": 1.32, "Cl4": -0.74}, "work_function_eV": {"clean": 4.7, "with_it": 4.77}, "d_band_centre_of_the_bonded_atoms_when_clean_eV": -0.28, "largest_move_of_a_slab_atom_Å": 0.15, "wavenumbers_cm-1": "50 72 144 180 227 239 327 500 541 659 868 3579", "poses_and_their_eV_above_it_on_the_structures_mesh": [["O to 1 Mo; Si to 2 Mo and 1 Si", 0.0], ["Si to 1 Mo and 1 Si; Cl to 1 Mo", 0.0], ["Si to 2 Mo and 1 Si; Cl to 1 Mo", 0.01], ["O to 1 Mo; Si to 2 Mo and 1 Si", 0.05], ["Si to 1 Mo and 1 Si", 0.13]], "structure_Å": "O1 0.00 0.00 1.76; H2 0.88 0.01 2.19; Si3 -0.88 1.50 1.60; Cl4 -1.44 1.95 3.55; Mo(s) 0.13 -0.30 -0.52; Mo(s) -0.63 2.79 -0.48; Si(s) -2.36 0.55 0.01"}, "run_times": ["a search for a fragment's poses with the learned potential PET-MAD (76 atoms): 519 s on 16 vCPUs (AMD EPYC).", "relaxations with a learned potential, and not DFT (76 atoms): 16 s on one shared H100.", "rev-vdW-DF2 relaxation of a slab, 6 runs (72 to 76 atoms): 31 to 144 s each on 16 vCPUs (AMD EPYC).", "rev-vdW-DF2 single point on a slab, with a search for lower electronic states, 4 runs (72 to 76 atoms): 19 to 345 s each on 16 vCPUs (AMD EPYC).", "r²SCAN+rVV10 single point on a slab, with a search for lower electronic states, 2 runs (72 to 76 atoms): 95 to 173 s each on 16 vCPUs (AMD EPYC).", "optB88-vdW single point on a slab, with a search for lower electronic states, 2 runs (72 to 76 atoms): 30 to 65 s each on 16 vCPUs (AMD EPYC).", "RPBE single point on a slab, with a search for lower electronic states, 2 runs (72 to 76 atoms): 39 to 41 s each on 16 vCPUs (AMD EPYC).", "rev-vdW-DF2 force constants of an adsorbate by finite differences in the DFT code (76 atoms): 311 s on 16 vCPUs (AMD EPYC)."]}